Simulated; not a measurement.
{"formula": "SrMgSnSe4", "space_group": "Fdd2", "property": "relaxed structure and ground state", "method": {"name": "BEEF-vdW", "program": "VASP 6.6.1", "in_general": "The crystal is relaxed with density functional theory in VASP, a plane-wave PAW code, using BEEF-vdW, a nonlocal van der Waals functional that was trained on molecules, solids and surfaces, with spin. DFT starts from a learned potential's guess (PET-MAD or PET-OMat) where that lies near the starting structure, and from the starting structure too where the guess goes far. A few collinear magnetic orders are tried wherever a moment survives, and the relaxation keeps the starting symmetry unless such an order lowers it. All this is at 0 K, for perfectly ordered crystals, without zero-point energy, spin–orbit coupling or a Hubbard U. VASP gives the energies, forces and stresses, and our own optimiser moves the atoms and the cell, with the stress corrected for the finite cutoff."}, "structure": {"cell": {"a": 22.303, "b": 22.443, "c": 13.661}, "sites": [["Sr", "8a", 0, 0, 0], ["Sr", "8a", 0, 0, 0.4962], ["Sr", "16b", 0.0022, 0.2473, 0.9978], ["Mg", "16b", 0.0733, 0.374, 0.2828], ["Mg", "16b", 0.1116, 0.3761, 0.7498], ["Sn", "16b", 0.0699, 0.125, 0.2071], ["Sn", "16b", 0.1142, 0.1247, 0.7464], ["Se", "16b", 0.0309, 0.1234, 0.8751], ["Se", "16b", 0.0316, 0.3758, 0.6148], ["Se", "16b", 0.0386, 0.3742, 0.1019], ["Se", "16b", 0.0405, 0.1267, 0.3886], ["Se", "16b", 0.1237, 0.2137, 0.6273], ["Se", "16b", 0.1239, 0.0374, 0.6241], ["Se", "16b", 0.1241, 0.0355, 0.1278], ["Se", "16b", 0.1242, 0.2133, 0.1245]], "relaxed_in": "BEEF-vdW", "starting_structure": "a measured one from the Crystallography Open Database", "before_relaxation": {"space_group": "Fdd2", "cell": {"a": 21.76, "b": 21.858, "c": 13.406}, "sites": [["Sr", "8a", 0, 0, 0], ["Sr", "8a", 0, 0, 0.4958], ["Sr", "16b", 0.002, 0.2473, 0.9963], ["Mg", "16b", 0.0738, 0.3746, 0.2809], ["Mg", "16b", 0.1118, 0.3765, 0.7493], ["Sn", "16b", 0.0693, 0.1251, 0.2063], ["Sn", "16b", 0.1148, 0.1246, 0.7467], ["Se", "16b", 0.0317, 0.1232, 0.875], ["Se", "16b", 0.0323, 0.3758, 0.614], ["Se", "16b", 0.0377, 0.3743, 0.1014], ["Se", "16b", 0.0395, 0.1267, 0.3861], ["Se", "16b", 0.1225, 0.2146, 0.6289], ["Se", "16b", 0.1234, 0.037, 0.6249], ["Se", "16b", 0.1241, 0.0352, 0.1288], ["Se", "16b", 0.1236, 0.2144, 0.1262]]}}, "values": {"volume_Å3_per_atom": 30.53, "density_g_per_cm3": 4.25, "formation_energy_eV_per_atom": -1.132, "band_gap_eV": 1.85, "least_direct_gap_eV": 1.85, "magnetic_order": "none"}, "measured": ["Measured at an unlisted temperature: a = 21.760 Å, b = 21.858 Å and c = 13.406 Å (Assoud et al., Chemistry of Materials, 2004; COD 4000405). The relaxed volume is 7.2% larger. In the measured cell, the relaxed fractional coordinates put every atom within 0.05 Å of its measured place."], "notes_on_the_results": {"notes": ["Relaxed SrMgSnSe₄: space group Fdd2, 56 atoms in the primitive cell, 30.53 Å³ per atom, 4.25 g/cm³", "Neighbours: Sr1, Sr2 and Sr3 have 8 Se at 3.28 to 3.43 Å. Mg1 and Mg2 have 4 Se at 2.57 to 2.66 Å [MgSe₄, with angles of 97 to 127°]. Sn1 and Sn2 have 4 Se at 2.56 to 2.60 Å [SnSe₄, with angles of 100 to 122°]. Se1, Se2, Se3, Se4, Se5, Se6, Se7 and Se8 have 1 Sn at 2.56 to 2.60 Å, 1 Mg at 2.57 to 2.66 Å and 2 Sr at 3.28 to 3.43 Å. The shortest Mg–Sn distance is 3.37 Å.", "Formation energy: −1.132 eV per atom, from fcc Sr (space group Fm-3m), hcp Mg (space group P6_3/mmc), grey Sn (space group Fd-3m) and trigonal Se (space group P3_121).", "Magnetism: no moments survive from a start with parallel spins.", "Band gap (BEEF-vdW): 1.85 eV, direct, at Γ."]}, "run_times": {"this_calculation": ["The learned potential PET-MAD, first guess at the structure, which DFT may not use (56 atoms): 12 s on 4 vCPUs (Intel Xeon).", "VASP, BEEF-vdW single point, 2 runs (56 atoms): 14 min (4 k-points, spin-polarised, light settings) and 46 min (16 k-points) on 32 vCPUs (AMD EPYC).", "The learned potential PET-OMat, finite-difference Hessian to precondition DFT's relaxation (56 atoms): 20 s on 4 vCPUs (AMD EPYC).", "VASP, BEEF-vdW relaxation (56 atoms, 4 k-points, 5 steps): 43 min on 32 vCPUs (AMD EPYC).", "VASP, BEEF-vdW single point with band energies (56 atoms, 9 k-points, bands at 26 k-points): 85 min on 32 vCPUs (Intel Xeon).", "Together these used 101 vCPU-hours."]}}